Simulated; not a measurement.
{"formula": "PtTeS", "space_group": "C2/m", "property": "relaxed structure and formation energy", "method": {"name": "r²SCAN+rVV10", "program": "our DFT code", "known_error": "On layered crystals in our tests, it missed measured formation enthalpies by 0.08 eV per atom and volumes by 1.9% on average. Its competing phases and elements may have used any of our builds. Put on one zero, their energies agreed within 0.13 meV per atom in nine of ten, but about one magnetic run in fifty ended in another state."}, "notes": ["A learned potential took the relaxation's first steps, and DFT finished it. No distortion of lower symmetry was looked for, except any that an order of spins or orbitals brings, so the crystal may be unstable against one.", "The values with spin–orbit coupling rest on a further run, with no atom moved. All the others leave it out. In our tests on six compounds, our DFT code and VASP differed by 0.01 eV per atom on average in the coupling's effect on the formation energy.", "The hull is built from a list of measured and predicted phases of these elements, in the same method. Most of those were relaxed by a learned potential and then loosely by DFT, which in a few left the potential's cell as it was.", "In our tests the cohesive energies of 22 transition metals missed by 0.4 eV per atom on average, and a compound carries its elements' errors in proportion.", "The states at the Fermi level are averaged over about 0.1 eV.", "The formation energy is relative to fcc Pt, trigonal Te and orthorhombic S₈.", "Our list of phases has no other structure of this formula, so none was compared."], "values": {"formation_energy_eV_per_atom": -0.399, "energy_above_hull_meV_per_atom": 36, "cohesive_energy_eV_per_atom": 4.3, "band_gap_eV": 0.0, "states_at_fermi_level_per_eV_per_atom": 0.19, "unenhanced_sommerfeld_coefficient_mJ_per_K2_per_mol_of_atoms": 0.44, "density_g_per_cm3": 9.08, "volume_Å3_per_atom": 21.62, "magnetic_order": "none", "formation_energy_with_spin_orbit_eV_per_atom": -0.386, "band_gap_with_spin_orbit_eV": 0.0, "states_at_fermi_level_with_spin_orbit_per_eV_per_atom": 0.18, "dimensions_of_bonding": 2, "is_polar": false, "nearest_neighbours_Å": {"Pt–S": 2.43, "Pt–Te": 2.64}, "neighbours": {"Pt": "3 S (1 at 2.43 and 2 at 2.47 Å) and 3 Te (2 at 2.64 and 1 at 2.66 Å) [PtS₃Te₃ octahedron, angles 83 to 101°]", "Te": "3 Pt (2 at 2.64 and 1 at 2.66 Å)", "S": "3 Pt (1 at 2.43 and 2 at 2.47 Å)"}, "shortest_distances_of_other_pairs_Å": {"Pt–Pt": 3.64}, "lowest_mixture_of_other_formulas": [{"formula": "PtS2", "space_group": "P-3m1", "share_of_atoms": 0.5, "formation_energy_eV_per_atom": -0.444, "structure_is_from": "the Materials Project"}, {"formula": "PtTe2", "space_group": "P-3m1", "share_of_atoms": 0.5, "formation_energy_eV_per_atom": -0.427, "structure_is_from": "the Materials Project"}], "energy_above_that_mixture_meV_per_atom": 36}, "structure": {"cell": {"a": 12.067, "b": 3.815, "c": 6.567, "beta": 120.87}, "sites": [["Pt", "4i", 0.2496, 0, 0.2639], ["Te", "4i", 0.1166, 0, 0.7922], ["S", "4i", 0.3671, 0, 0.6954]], "relaxed_in": "r²SCAN+rVV10", "before_relaxation": {"source": "a calculated one from the Alexandria database", "space_group": "C2/m", "cell": {"a": 12.303, "b": 3.853, "c": 6.638, "beta": 120.09}, "sites": [["Pt", "4i", 0.2489, 0, 0.2636], ["Te", "4i", 0.1199, 0, 0.796], ["S", "4i", 0.3636, 0, 0.6891]]}}, "notes_on_the_results": {"notes": ["Through its 3 Te and 3 S, Pt shares edges with 6 Pt.", "The strongest bonds, judged by their lengths, form layers, and the shortest contact between those is Te–S at 3.34 Å.", "No lower state came from starting with parallel spins.", "It has no gap, as the valence and conduction bands overlap, by at least 0.58 eV.", "With spin–orbit coupling it has no gap, as the valence and conduction bands overlap by at least 0.52 eV. Without it there is none, as they overlap by at least 0.58 eV. The two overlaps come from different k-points, so a change in them needn't all be the coupling's."]}, "run_times": {"relaxation_and_ground_state": ["The learned potential PET-MAD, first guess at the structure, which DFT may not use (6 atoms): 10 s on 4 vCPUs (Intel Xeon).", "Our DFT code, r²SCAN+rVV10 single point, 2 runs (6 atoms): 8 s (60 k-points, spin-polarised) and 8 s (270 k-points, light settings) on 4 vCPUs (AMD EPYC).", "Our DFT code, r²SCAN+rVV10 single point, 2 runs (6 atoms, 270 k-points, spin-polarised, light settings): 7 to 8 s each on 16 vCPUs (AMD EPYC).", "Our DFT code, r²SCAN+rVV10 relaxation, 3 runs (6 atoms): from 8 s (288 k-points, 2 steps) to 26 s (735 k-points, 7 steps) on 16 vCPUs (AMD EPYC), summing to 45 s.", "Our DFT code, r²SCAN+rVV10 single point with band energies, 2 runs (6 atoms, 360 k-points): 10 s (bands at 451 k-points) and 22 s (bands at 1,588 k-points) on 16 vCPUs (AMD EPYC).", "Our DFT code, r²SCAN+rVV10 single point with band energies, 2 runs (6 atoms, 360 k-points): 9 s (bands at 27 k-points) and 13 s (bands at 15 k-points) on 4 vCPUs (AMD EPYC).", "Our DFT code, r²SCAN+rVV10 single point with density of states (6 atoms, 135 k-points, 1,080-point k-mesh for the density of states): 9 s on 16 vCPUs (AMD EPYC).", "Our DFT code, r²SCAN+rVV10+SOC single point with density of states (6 atoms, 135 k-points, 1,080-point k-mesh for the density of states): 18 s on 16 vCPUs (AMD EPYC).", "Our DFT code, r²SCAN+rVV10+SOC single point with band energies (6 atoms, 135 k-points, bands at 13 k-points): 9 s on 16 vCPUs (AMD EPYC).", "Together these used 37 vCPU-minutes."]}}